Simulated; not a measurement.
{"formula": "Ni3V2O8", "space_group": "Cmce", "property": "the elastic constants, and the bulk, shear and Young's moduli", "method": {"name": "small strains, starting from the crystal as relaxed in r²SCAN", "program": "our DFT code", "run_in": "r²SCAN", "as_run": ["Our DFT code strained the relaxed crystal, in r²SCAN."], "in_general": "The cell is strained slightly along each independent direction, its atoms are relaxed, and the elastic constants are read from the stresses, in the ground state's own method and magnetic order. The moduli are Hill's means for a dense polycrystal at 0 K. They say how a perfect crystal gives at first, and nothing of when it yields or breaks. Our DFT code, VASP or ABINIT gives the forces and stresses, and our own scripts fit the constants to them. Outside our DFT code they also relax the atoms, and they correct VASP's stress for its cutoff."}, "notes": ["Our DFT code strained the relaxed crystal, in r²SCAN."], "structure": {"cell": {"a": 5.876, "b": 11.369, "c": 8.194}, "sites": [["Ni", "4a", 0, 0, 0], ["Ni", "8e", 0.25, 0.1299, 0.25], ["V", "8f", 0, 0.1245, 0.6183], ["O", "8f", 0, -0.0004, 0.2456], ["O", "8f", 0, 0.2478, 0.2305], ["O", "16g", 0.236, 0.1185, 0.4977]], "relaxed_in": "r²SCAN", "starting_structure": "a measured one from the Crystallography Open Database"}, "values": {"bulk_modulus_in_GPa": 146, "shear_modulus_in_GPa": 72, "Young's_modulus_in_GPa": 185}, "notes_on_the_results": {"notes": ["Elastic constants in GPa (atoms relaxed under strains of about 1%, x along a and y in the plane of a and b, averaged over magnetic domains): C₁₁ = 233, C₁₂ = 98.0, C₁₃ = 96.0, C₂₂ = 257, C₂₃ = 98.4, C₃₃ = 243, C₄₄ = 65.7, C₅₅ = 77.0, C₆₆ = 69.7.", "A polycrystal, by Hill's mean: bulk modulus 146 GPa, shear modulus 71.7 GPa, Young's modulus 185 GPa, Poisson's ratio 0.29."]}, "run_times": {"this_calculation": ["Our DFT code, r²SCAN relaxation in a fixed cell for the elastic constants, 5 runs (26 atoms, 72 k-points, spin-polarised): from 67 s (1 step) to 2.4 min (5 steps) on 4 vCPUs, summing to 8.5 min.", "Our DFT code, r²SCAN relaxation in a fixed cell for the elastic constants, 2 runs (26 atoms, 72 k-points, spin-polarised, 4 steps): 39 to 57 s each on 16 vCPUs.", "Our DFT code, r²SCAN relaxation in a fixed cell for the elastic constants, 2 runs (26 atoms, 72 k-points, spin-polarised, 5 steps): 5 s each on one H100 GPU.", "Together these used 60 vCPU-minutes and 10 s of an H100."]}}